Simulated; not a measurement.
{"formula": "Ti3IrO", "space_group": "I4/mcm", "property": "orbital make-up of the electronic states", "method": {"name": "r²SCAN, with Löwdin's projections of the states", "program": "our DFT code", "known_error": "In our tests on 61 crystals, our DFT code and VASP agreed within 0.05 eV on a centre and 1 point on a share nine times in ten, but another choice of orbitals often changes a share by 10 to 60% of itself, and typically moves a centre by 0.1 eV, or by 0.3 for an early metal's d and 0.7 for a metal's p."}, "notes": ["Our DFT code projects the states on free atoms' orbitals, made orthogonal by Löwdin's method, and our own script averages over energy, so counts and shares are approximate.", "A shell's centre is the mean energy of the middle 80% of its filled states, over all its element's atoms, and its marks are the means around their 10% and 90% points. Its count includes its share of the bonds, so a formally empty shell has one too.", "What a shell has below the lowest energy that is counted, as in the 2s bands of N, O and F, is left out, so its count can be short.", "Energies are from the Fermi level, and states are counted down to −12 eV. A shell may have gaps between its marks, so its centre is a mean and needn't be a level. Weight in a distant band can pull a mark far out, and the centre too.", "Densities of states are of both spins, and are converged to about 5%, except beside narrow peaks and in dips. Those at the Fermi level are averaged over about 0.1 eV, so beside a steep edge they take in its tail.", "The rest of the states lies in shells that aren't named, such as most elements' outer s, or in no orbital, as between the atoms. Most metals' empty p shells aren't projected on, so their neighbours' counts and shares take in part of that weight.", "These states are calculated without spin–orbit coupling, which would split Ir 5d."], "caution": "The crystal's structure or ground state is in some doubt; see the notes after the results.", "structure": {"cell": {"a": 5.68, "c": 8.329}, "sites": [["Ti", "4a", 0, 0, 0.25], ["Ti", "8h", 0.1969, 0.6969, 0], ["Ir", "4b", 0, 0.5, 0.25], ["O", "4c", 0, 0, 0]], "relaxed_in": "r²SCAN", "starting_structure": "a calculated one from the Open Quantum Materials Database"}, "values": {"filled_shells": {"Ti 3d": {"electrons_per_atom": 2.8, "centre_eV": -2.33, "lower_mark_eV": -6.5, "upper_mark_eV": -0.4}, "Ir 5d": {"electrons_per_atom": 8.0, "centre_eV": -3.35, "lower_mark_eV": -4.1, "upper_mark_eV": -1.7}, "O 2p": {"electrons_per_atom": 4.9, "centre_eV": -8.08, "lower_mark_eV": -8.8, "upper_mark_eV": -6.9}}, "states_at_the_fermi_level_per_eV_per_atom": 0.54, "mean_states_per_eV_per_atom_in_ranges_from_the_fermi_level": {"−1.5 to 0 eV": 0.72, "−0.3 to 0 eV": 0.52, "0 to 0.3 eV": 0.73, "0 to 1.5 eV": 0.98}, "shares_at_the_fermi_level_percent": {"Ti 3d": 81, "Ir 5d": 11, "O 2p": 1, "the rest": 7}, "states_at_the_fermi_level_per_eV_per_atom_of_its_element": {"Ti 3d": 0.73, "Ir 5d": 0.3, "O 2p": 0.038}}, "ground_state": {"method": "r²SCAN", "program": "our DFT code", "energy_above_hull_meV_per_atom": 6, "magnetic_order": "antiferromagnetic", "kind_of_order_is_decided_in_this_method": false}, "notes_on_the_results": {"notes": ["Within 1.5 eV of the Fermi level the density of states, per eV and atom and averaged over about 0.1 eV, is highest (1.29) at +0.40 eV. Within 1.5 eV of the Fermi level it is lowest (0.41) at the lower end of that range.", "The remaining notes are on the crystal's structure and ground state.", "Another structure of this formula, one from OQMD in space group Cmcm, lies 6 meV per atom below the crystal.", "The magnetic order is undecided, since the lowest states are too close to rank with confidence. Only some starts reach its moments, and DFT often gives such a metal moments that the real one lacks, so this one's may not be real."]}, "run_times": {"this_property": ["Our DFT code, r²SCAN single point with density of states (20 atoms, 180 k-points, 1,152-point k-mesh for the density of states, spin-polarised): 2.2 min on 16 vCPUs (AMD EPYC)."]}}